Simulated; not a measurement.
{"formula": "LiCdTeI", "space_group": "R3m", "property": "refractive index and optical absorption", "method": {"name": "r²SCAN+rVV10 by independent particles, moved to HSE06's gap, without excitons, local fields, phonons or spin–orbit coupling", "program": "dft", "known_error": "In our tests on 54 crystals with direct gaps over 1.2 eV, it missed the refractive index measured below the gap by 3% on average, while Abbe numbers were about a quarter too high, and absorption near the edge was often only half the measured."}, "notes": ["If p, d or f levels of Te and I form a band edge, spin–orbit coupling mixes them, which can shrink the spread between polarisations.", "The onsets share the error of HSE06's gap. In our tests on 150 semiconductors to which it gave 1 to 4 eV, HSE06 missed the measured gap by 0.3 eV on average, and was up to about 1 eV too narrow in ionic ones.", "The remaining notes are on the crystal's structure and ground state.", "The gap in r²SCAN+rVV10 is typically 20 to 30% too narrow, by our tests.", "With spin–orbit coupling a gap in r²SCAN+rVV10 is usually too narrow, so it needn't be nearer the real one than the gap without."], "caution": "Some of these results are doubtful; see the notes after them.", "values": {"refractive_index_at_long_wavelengths": 2.24, "electronic_permittivity": 5.02, "refractive_index_at_589_nm": 2.45, "refractive_index_at_589_nm_by_polarisation": {"across c": 2.54, "along c": 2.24}, "birefringence_at_long_wavelengths": 0.167, "birefringence_at_589_nm": 0.305, "abbe_number": null, "onset_of_direct_absorption_at_1_per_μm_eV": 2.33, "onset_above_band_gap_eV": 0.02, "onset_of_direct_absorption_at_10_per_μm_eV": 2.95, "direct_absorption_at_589_nm_per_μm": 0, "efficiency_of_an_ideal_solar_cell_0.5_μm_thick_by_direct_absorption_percent": 15.4}, "structure": {"cell": {"a": 4.589, "c": 22.259}, "sites": [["Li", "3a", 0, 0, 0], ["Cd", "3a", 0, 0, 0.4948], ["Te", "3a", 0, 0, 0.1233], ["I", "3a", 0, 0, 0.6276]], "relaxed_in": "r²SCAN+rVV10", "starting_structure": "a calculated one from the Alexandria database"}, "ground_state": {"method": "r²SCAN+rVV10", "program": "dft", "energy_above_hull_meV_per_atom": 52, "magnetic_order": "none"}, "notes_on_the_results": {"notes": ["Every transition is moved up by 0.41 eV, which makes the least direct gap 2.31 eV, as in HSE06. That is also its band gap.", "The transition across r²SCAN+rVV10's least direct gap, at Γ, is allowed: its Kane energy 2|p|²/m is 9.07 eV, as a mean over polarisations (14 across c and 0.00 along c). That is summed over the 2 transitions within about 0.03 eV of the lowest.", "Some polarisation reaches 1 per μm at 2.32 eV, and at 2.87 eV all of them do, a spread of 0.55 eV. By axis, it is first reached at 2.32 eV across c and 2.87 eV along c.", "Up to 9 eV, the mean ε₂, smoothed by 0.1 eV, has peaks of 6.0 at 4.9 eV, 6.4 at 5.9 eV, 6.7 at 6.7 eV and 6.6 at 7.4 eV.", "The mean index rises by 0.2091 from 656 to 486 nm, for an Abbe number of 6.9, which doesn't count, since the crystal absorbs at or near those wavelengths.", "Sunlight (AM1.5G) offers 8.7 mA/cm² above the band gap of 2.31 eV, of which a film 500 nm thick on a mirror, with no reflection at its front, absorbs 8.3. With only the radiative loss of a perfect absorber with that gap, a film's efficiency would be 15.4%.", "Spin–orbit coupling, which is left out, narrows the least direct gap by 0.28 eV, and may move the onsets by as much. The absorption at 589 nm could then be much stronger."]}, "run_times": {"this_property": ["HSE06 single point with band energies (4 atoms, 64 k-points, bands at 1 k-point): 11 s on 16 vCPUs (Intel Xeon).", "r²SCAN+rVV10 single point with independent-particle optics (4 atoms, 108 k-points, 52 bands, k·p interpolation between the k-points): 41 s on 4 vCPUs (Intel Xeon).", "r²SCAN+rVV10 single point with independent-particle optics (4 atoms, 108 k-points, 1 k-point for the optics, 9 empty bands): 26 s on 4 vCPUs (Intel Xeon).", "Together these used 7.4 vCPU-minutes."]}}